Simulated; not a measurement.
{"formula": "RbBH4", "space_group": "F-43m", "property": "the elastic constants, and the bulk, shear and Young's moduli", "method": {"name": "small strains, starting from the crystal as relaxed in AM05", "program": "VASP 6.6.1", "run_in": "AM05", "as_run": ["VASP strained the relaxed crystal, in AM05."], "in_general": "The cell is strained slightly along each independent direction, its atoms are relaxed, and the elastic constants are read from the stresses, in the ground state's own method and magnetic order. The moduli are Hill's means for a dense polycrystal at 0 K. They say how a perfect crystal gives at first, and nothing of when it yields or breaks. Our DFT code, VASP or ABINIT gives the forces and stresses, and our own scripts fit the constants to them. Outside our DFT code they also relax the atoms, and they correct VASP's stress for its cutoff.", "caveats": ["At room temperature it is cubic, with its BH₄ ions oriented at random. This is an ordered cubic model, in which they all have the same orientation."]}, "notes": ["VASP strained the relaxed crystal, in AM05."], "structure": {"cell": {"a": 7.005}, "sites": [["Rb", "4a", 0, 0, 0], ["B", "4b", 0.5, 0.5, 0.5], ["H", "16e", 0.3982, 0.3982, 0.3982]], "relaxed_in": "AM05", "starting_structure": "a calculated one from the Materials Project"}, "values": {"bulk_modulus_in_GPa": 11, "shear_modulus_in_GPa": 7, "Young's_modulus_in_GPa": 17}, "notes_on_the_results": {"notes": ["Elastic constants in GPa (atoms relaxed under strains of about 1%): C₁₁ = 24.9, C₁₂ = 4.2, C₄₄ = 5.4.", "A polycrystal, by Hill's mean: bulk modulus 11.1 GPa, shear modulus 7.0 GPa, Young's modulus 17.4 GPa, Poisson's ratio 0.24."]}, "run_times": {"this_calculation": ["The learned potential PET-OMat, finite-difference Hessian to precondition DFT's relaxation, 2 runs (6 atoms): 8 to 9 s each on 4 vCPUs (Intel Xeon).", "VASP, AM05 relaxation in a fixed cell for the elastic constants, 2 runs (6 atoms, 6×6×6 k-mesh, 3 steps): 27 to 36 s each on 16 vCPUs (Intel Xeon).", "Together these used 18 vCPU-minutes."]}}